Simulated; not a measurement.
{"formula": "KNa2RhH6", "space_group": "P-3m1", "property": "Bader charges", "method": {"name": "r²SCAN, with Bader's analysis of the density", "program": "our DFT code", "known_error": "In our tests on over 100 crystals, our DFT code's and VASP's mean charges of an element differed by 0.01 e in the median, and by about 0.3 e at most, in perchlorates, where our DFT code's match a calculation with all the electrons."}, "notes": ["A Bader charge is not an oxidation state: in a salt it's usually smaller, and in an alloy it also counts how the atoms share the space.", "Our own script averages the atoms' charges, and gives any maximum of the density on a bond between two like atoms of a non-metal or metalloid to those atoms.", "The remaining notes are on the crystal's structure and ground state.", "The gap in r²SCAN is typically 20 to 30% too narrow, by our tests."], "structure": {"cell": {"a": 5.291, "c": 6.616}, "sites": [["K", "1a", 0, 0, 0], ["Na", "2d", "1/3", "2/3", 0.4277], ["Rh", "1b", 0, 0, 0.5], ["H", "6i", 0.1453, 0.8547, 0.6504]], "relaxed_in": "r²SCAN", "starting_structure": "a calculated one from the Alexandria database"}, "values": {"mean_charges_e": {"K": 0.83, "Na": 0.85, "Rh": 0.06, "H": -0.43}, "mean_basin_volumes_Å3": {"K": 22.7, "Na": 10.0, "Rh": 18.6, "H": 11.9}}, "ground_state": {"method": "r²SCAN", "program": "our DFT code", "energy_above_hull_meV_per_atom": 36, "magnetic_order": "none"}, "notes_on_the_results": {"notes": ["The basins leave out 17% of the cell, where the density is under 0.001 electrons per bohr³."]}, "run_times": {"this_property": ["Our DFT code, r²SCAN single point with Bader charges (10 atoms, 288 k-points): 16 s on 4 vCPUs (Intel Xeon)."]}}